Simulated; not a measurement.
{"formula": "Ni5Pt", "space_group": "Cm", "property": "magnetic ground state among collinear orders", "method": {"name": "r²SCAN", "program": "dft", "known_error": "On metals of V to Ni other than oxides and halides in our tests, it told rightly whether a magnet has a net moment or is an antiferromagnet in 82 of 96, made strong magnets' net moments 14% too large on average, and gave moments to 13 of 22 that have no magnetic order. Its competing phases and elements may have used any of our builds. Put on one zero, their energies agreed within 0.13 meV per atom in nine of ten, but about one magnetic run in fifty ended in another state."}, "notes": ["The moments are spins alone, and a site's is that within a sphere whose radius is about 0.4 of its atom's shortest bond.", "A label such as Ni1 counts that element's sites, in the structure's order.", "The values with spin–orbit coupling rest on a further run, with no atom moved and the spins started along c. All the others leave it out.", "Moments that are too large can reverse the polarisation's sign, as they do in iron.", "In our tests r²SCAN made most magnetic metals' net moments too large, a few by over half. A weak moment can be several times too large, and even a large one may not be real."], "caution": "Some of these results are doubtful; see the notes after them.", "values": {"magnetic_order": "ferromagnetic", "kind_of_order_is_decided_in_this_method": true, "net_moment_μB_per_formula_unit": 4.09, "magnetisation_T": 0.69, "site_moments_μB": {"Ni1": 0.86, "Ni2": 0.81, "Ni3": 0.81, "Ni4": 0.8, "Ni5": 0.85, "Pt": 0.32}, "spin_polarisation_at_fermi_level_percent": -74, "with_spin_orbit": {"sizes_of_spin_moments_μB": {"Ni": 0.85, "Pt": 0.34}, "net_spin_moment_μB_per_formula_unit": 4.22}, "without_it_on_the_same_k_points": {"sizes_of_spin_moments_μB": {"Ni": 0.85, "Pt": 0.35}, "net_spin_moment_μB_per_formula_unit": 4.26}, "list_of_orders": [{"order": "parallel spins", "energy_meV_per_magnetic_atom": 0}, {"order": "spins opposed in none of the Ni2–Ni4 pairs at 2.39 Å, none of the Ni2–Ni5 pairs at 2.45 Å, none of the Ni3–Ni5 pairs at 2.49 Å, none of the Ni1–Ni4 pairs at 2.49 Å and all of the Ni1–Ni3 pairs at 2.54 Å (0.1 μB on Pt)", "energy_meV_per_magnetic_atom": 24}, {"order": "spins opposed in none of the Ni2–Ni4 pairs at 2.39 Å, none of the Ni2–Ni5 pairs at 2.45 Å, none of the Ni3–Ni5 pairs at 2.49 Å, all of the Ni1–Ni4 pairs at 2.49 Å and none of the Ni1–Ni3 pairs at 2.54 Å (0.2 μB on Pt)", "energy_meV_per_magnetic_atom": 35}, {"order": "spins opposed in all of the Ni2–Ni4 pairs at 2.39 Å, none of the Ni2–Ni5 pairs at 2.45 Å, none of the Ni3–Ni5 pairs at 2.49 Å, all of the Ni1–Ni4 pairs at 2.49 Å and none of the Ni1–Ni3 pairs at 2.54 Å (0.3 to 0.9 μB on Ni and no moment on Pt)", "energy_meV_per_magnetic_atom": 64}]}, "structure": {"cell": {"a": 9.32, "b": 2.591, "c": 5.962, "beta": 106.33}, "sites": [["Ni", "2a", 0, 0, 0], ["Ni", "2a", 0.0489, 0, 0.5748], ["Ni", "2a", 0.343, 0, 0.6491], ["Ni", "2a", 0.3891, 0, 0.2665], ["Ni", "2a", 0.6694, 0, 0.3304], ["Pt", "2a", 0.7163, 0, 0.9209]], "relaxed_in": "r²SCAN", "starting_structure": "a calculated one from the Alexandria database"}, "ground_state": {"method": "r²SCAN", "program": "dft", "energy_above_hull_meV_per_atom": 77}, "notes_on_the_results": {"notes": ["By their coarse meshes of k-points, the list's energies can be several meV off.", "The polarisation is averaged over about 0.1 eV, and is negative since it favours the minority spin.", "Another structure of this formula, one from Alexandria in space group Cmmm, lies 69 meV per atom below the crystal.", "This is the lowest state found from 45 collinear starts. The list's distances and energies, per Ni, are from rougher runs with fewer k-points, on the structure relaxed from parallel spins. With the two compared states relaxed and with the full k-points, the best other state lies 24 meV per Ni higher. The list leaves out further states, from +44 up."]}}